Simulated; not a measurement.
{"formula": "PdAu15", "space_group": "P-6m2", "property": "orbital make-up of the electronic states", "method": {"name": "r²SCAN, with Löwdin's projections of the states", "program": "our DFT code", "known_error": "In our tests on 61 crystals, our DFT code and VASP agreed within 0.05 eV on a centre and 1 point on a share nine times in ten, but another choice of orbitals often changes a share by 10 to 60% of itself, and typically moves a centre by 0.1 eV, or by 0.3 for an early metal's d and 0.7 for a metal's p."}, "notes": ["Our DFT code projects the states on free atoms' orbitals, made orthogonal by Löwdin's method, and our own script averages over energy, so counts and shares are approximate.", "A shell's centre is the mean energy of the middle 80% of its filled states, over all its element's atoms, and its marks are the means around their 10% and 90% points. Its count includes its share of the bonds, so a formally empty shell has one too.", "Energies are from the Fermi level, and states are counted down to −12 eV. A shell may have gaps between its marks, so its centre is a mean and needn't be a level. Weight in a distant band can pull a mark far out, and the centre too.", "Densities of states are of both spins, and are converged to about 5%, except beside narrow peaks and in dips. Those at the Fermi level are averaged over about 0.1 eV, so beside a steep edge they take in its tail.", "These states are calculated without spin–orbit coupling, which would split Au 5d."], "caution": "Some of these results are doubtful; see the notes after them.", "values": {"filled_shells": {"Pd 4d": {"electrons_per_atom": 9.5, "centre_eV": -2.04, "lower_mark_eV": -4.8, "upper_mark_eV": -1.0}, "Au 5d": {"electrons_per_atom": 9.8, "centre_eV": -4.18, "lower_mark_eV": -6.2, "upper_mark_eV": -2.1}}, "states_at_the_fermi_level_per_eV_per_atom": 0.34, "mean_states_per_eV_per_atom_in_ranges_from_the_fermi_level": {"−1.5 to 0 eV": 0.49, "−0.3 to 0 eV": 0.32, "0 to 0.3 eV": 0.27, "0 to 1.5 eV": 0.26}, "shares_at_the_fermi_level_percent": {"Au 5d": 31, "Pd 4d": 6, "the rest": 63}, "states_at_the_fermi_level_per_eV_per_atom_of_its_element": {"Pd 4d": 0.35, "Au 5d": 0.11}}, "structure": {"cell": {"a": 5.758, "c": 9.695}, "sites": [["Pd", "1a", 0, 0, 0], ["Au", "1b", 0, 0, 0.5], ["Au", "2h", "1/3", "2/3", 0.2499], ["Au", "3j", 0.4997, 0.5003, 0], ["Au", "3k", 0.5004, 0.4996, 0.5], ["Au", "6n", 0.8342, 0.1658, 0.247]], "relaxed_in": "r²SCAN", "starting_structure": "a calculated one from the Alexandria database"}, "ground_state": {"method": "r²SCAN", "program": "our DFT code", "energy_above_hull_meV_per_atom": 9, "magnetic_order": "none"}, "notes_on_the_results": {"notes": ["Within 1.5 eV of the Fermi level the density of states, per eV and atom and averaged over about 0.1 eV, is highest (1.06) at −1.35 eV. Within 1.5 eV of the Fermi level it is lowest (0.17) at +0.30 eV.", "The rest of the states lies in shells that aren't named, such as most elements' outer s, or in no orbital, as between the atoms. At the Fermi level it is so large that the named shells are a poor description. Most metals' empty p shells aren't projected on, so their neighbours' counts and shares take in part of that weight."]}, "run_times": {"this_property": ["Our DFT code, r²SCAN single point with density of states (16 atoms, 196 k-points, 1,183-point k-mesh for the density of states): 69 s on 16 vCPUs (Intel Xeon)."]}}